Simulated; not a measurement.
{"series": "Hf adatoms on faces of Ta", "what_changes": "the face", "about": "These values are gathered from the members' own records, and the series may have further members that aren't given here. A pair of members is compared in the methods that have both. The methods disagree on it if two put it in opposite orders, each by more than any stated margin, and it's otherwise too close to tell if one is within that margin. Signs are counted likewise. A percentage is null where the mean size is within the margin. Agreement between methods doesn't show that they're right.", "quantities": [{"quantity": "barrier for hopping, in the easiest direction, in eV", "methods_and_checks": ["Plane-wave PAW in the DFT code. Sites and paths were searched on a learned potential that was corrected to each member's first method, and were converged in every semilocal one, while any hybrid's values are single points. A barrier for hopping is the highest saddle on the lowest route that was found from the adatom's lowest site to a copy of it, less that site's energy. On flat faces, mostly of metals, r²SCAN+rVV10's barriers have a median error of 26% against 87 measurements, which misses our mark of 20%."], "members": [{"member": "Ta(100)", "r²SCAN+rVV10": 0.497, "PBEsol": 0.531, "RPBE": 0.578}, {"member": "Ta(110)", "r²SCAN+rVV10": 0.366, "PBEsol": 0.369, "RPBE": 0.368}], "agreement": {"margin": 0.02, "all methods": {"on_each_member's_sign": {"agree": 2, "disagree": 0}, "on_each_pair's_order": {"agree": 1, "disagree": 0}}, "PBEsol against r²SCAN+rVV10": {"on_each_member's_sign": {"agree": 2, "disagree": 0}, "on_each_pair's_order": {"agree": 1, "disagree": 0}, "mean_difference": 0.0185, "mean_absolute_difference_as_percent_of_the_mean_size": 4.3, "mean_absolute_difference_in_changes_between_members_as_percent_of_their_mean_size": 23.7}, "RPBE against r²SCAN+rVV10": {"on_each_member's_sign": {"agree": 2, "disagree": 0}, "on_each_pair's_order": {"agree": 1, "disagree": 0}, "mean_difference": 0.0415, "mean_absolute_difference_as_percent_of_the_mean_size": 9.6, "mean_absolute_difference_in_changes_between_members_as_percent_of_their_mean_size": 60.3}}}, {"quantity": "adsorption energy, in eV", "methods_and_checks": ["Plane-wave PAW in the DFT code. Sites and paths were searched on a learned potential that was corrected to each member's first method, and were converged in every semilocal one, while any hybrid's values are single points. An adsorption energy is from the clean slab and the free atom, and is negative where the atom binds. Against 26 measured adsorption energies of metal atoms, nearly all on metals, r²SCAN+rVV10's median error is 26% (0.53 eV; always guessing the measured median gives 15%), and it binds too strongly in 21. That misses our mark of 10%."], "members": [{"member": "Ta(100)", "r²SCAN+rVV10": -5.897, "PBEsol": -6.346, "RPBE": -5.146}, {"member": "Ta(110)", "r²SCAN+rVV10": -6.086, "PBEsol": -6.441, "RPBE": -5.363}], "agreement": {"margin": 0.02, "all methods": {"on_each_member's_sign": {"agree": 2, "disagree": 0}, "on_each_pair's_order": {"agree": 1, "disagree": 0}}, "PBEsol against r²SCAN+rVV10": {"on_each_member's_sign": {"agree": 2, "disagree": 0}, "on_each_pair's_order": {"agree": 1, "disagree": 0}, "mean_difference": -0.402, "mean_absolute_difference_as_percent_of_the_mean_size": 6.7, "mean_absolute_difference_in_changes_between_members_as_percent_of_their_mean_size": 49.7}, "RPBE against r²SCAN+rVV10": {"on_each_member's_sign": {"agree": 2, "disagree": 0}, "on_each_pair's_order": {"agree": 1, "disagree": 0}, "mean_difference": 0.737, "mean_absolute_difference_as_percent_of_the_mean_size": 12.3, "mean_absolute_difference_in_changes_between_members_as_percent_of_their_mean_size": 14.8}}}]}